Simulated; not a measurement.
{"material": "amorphous Hf₇₇Nb₂₃ oxide", "family": "amorphous high-κ oxides", "design": {"base": "Hf", "second": "Nb", "second_percent": 23, "third": null, "third_percent": 0, "fourth": null, "fourth_percent": 0, "nitrogen": 0}, "nominal_atomic_percent": {"Hf": 24.72, "Nb": 7.38, "O": 67.9}, "method": "One cell of this glass, which learned potentials quenched from the melt and DFT then relaxed. One cell's values scatter about the glass's. Springs kept the hot anions from pairing. So fast a quench leaves more disorder than a real glass has, and the composition may really crystallise or unmix. VASP then calculated the cells in r²SCAN+rVV10 at one k-point, without spin. A cell counts as relaxed if no force is over 0.15 eV/Å. A learned potential proposes how the ions follow a strain or a field, and directions in which it slides are pinned. That can leave one cell's modulus a fifth too high. The moduli are Voigt's averages, an upper bound. Neighbours are counted within 1.32 times the cation's usual distance to its three nearest anions, and their means are over the cations. The mean bond length averages each kind of bond's median. The formation energy is from the elements' crystals and molecules, whose runs had their own cutoff and k-meshes, with no correction. The electrons' responses are plain r²SCAN's. The spectrum is of independent electrons on a finer mesh, with the empty bands raised by HSE06's shift. Tauc's line is fitted where α is 30,000 to 200,000 per cm, and no gap is given where it ends well below the cells' lowest transitions. The index is at 633 nm, from ε∞ in a finite field, with that spectrum's dispersion.", "check_against_measurements": {"summary": "Against measurements on dense films and bulk glasses of oxides and oxynitrides, this method's mean error, and its root-mean-square error in a change, were: density 1% low and 5% (45 cases); Young's modulus 18% low and 21% (29 cases); index 1% high and 3% (34 cases); dielectric constant κ 3% low and 37% (76 cases); Tauc gap 13% low and 23% (31 cases, and 1 with no value). Over amorphous materials of all sorts, they were 1% high and 2% for 50 bond lengths, and 1% high and 13% for 53 coordination numbers. No formation energy or thermal conductivity was compared.", "properties": {"density": {"bar": "met", "least_change_taken_as_resolved": "12%"}, "Young's modulus": {"bar": "missed, with an error in a change of 21% (23% among films), against a bar of 11% and 64% for predicting no change", "least_change_taken_as_resolved": "26%"}, "refractive index": {"bar": "missed, with an error in a change of 4.1% among films, against a bar of 3.5% and 19% for predicting no change", "least_change_taken_as_resolved": "7%"}, "dielectric constant κ": {"bar": "missed, with an error in a change of 37% (45% among films), against a bar of 15% and 90% for predicting no change", "least_change_taken_as_resolved": "57%"}, "Tauc gap": {"bar": "missed, with an error in a change of 23%, against a bar of 9% and 39% for predicting no change", "least_change_taken_as_resolved": "26%"}, "mean bond length": {"bar": "missed, with an error in a change of 2.7% among films, against a bar of 2% and 22% for predicting no change", "least_change_taken_as_resolved": "4%"}, "mean coordination number": {"bar": "missed, with an error in a change of 13% (15% among films), against a bar of 10% and 69% for predicting no change", "least_change_taken_as_resolved": "17%"}}}, "atoms_in_the_cell": {"Hf": 25, "Nb": 6, "O": 65}, "density_g_per_cm3": 8.506, "youngs_modulus_gpa": 129.005, "mean_coordination": 6.484, "mean_bond_length_angstrom": 2.089, "formation_energy_ev_per_atom": -3.549, "static_dielectric_constant": 20.443, "refractive_index": 2.136, "tauc_gap_ev": 4.512, "bulk_modulus_gpa": 101.693, "shear_modulus_gpa": 50.058, "electronic_dielectric_constant": 4.408, "hse06_gap_between_levels_at_gamma_ev": 4.519, "failures": [], "structure_from_the_learned_potential": {"cubic_cell_side_angstrom": 10.602, "positions_angstrom": {"Hf": [[5.226, 1.167, 1.372], [0.559, 8.789, 4.81], [6.779, 7.947, 5.487], [1.416, 6.089, 3.186], [3.78, 6.69, 5.831], [1.776, 3.963, 6.653], [7.692, 10.059, 3.172], [6.207, 1.734, 8.64], [0.741, 0.672, 7.666], [4.111, 9.542, 8.544], [4.25, 7.053, 0.318], [2.478, 1.085, 4.968], [1.353, 4.658, 10.591], [4.029, 4.28, 8.84], [10.41, 9.176, 1.656], [6.822, 6.98, 8.701], [1.152, 8.258, 8.77], [8.478, 6.181, 3.208], [8.358, 10.137, 7.147], [3.84, 3.907, 3.595], [5.664, 1.132, 5.477], [9.697, 6.458, 6.369], [6.476, 4.57, 6.068], [6.372, 4.5, 0.443], [9.582, 6.579, 10.565]], "Nb": [[7.355, 2.853, 2.947], [1.964, 1.522, 1.501], [9.383, 2.533, 5.159], [7.229, 9.691, 10.487], [3.594, 9.104, 3.461], [9.225, 3.771, 8.415]], "O": [[6.212, 1.013, 3.332], [7.182, 2.219, 1.169], [0.934, 2.863, 0.827], [8.441, 3.653, 6.469], [8.627, 10.128, 1.175], [5.392, 5.721, 9.38], [3.167, 5.442, 10.333], [8.652, 1.463, 3.628], [7.489, 4.706, 2.175], [8.161, 8.213, 9.778], [5.479, 3.479, 7.442], [3.638, 7.886, 2.054], [6.58, 2.991, 4.772], [2.176, 10.233, 8.615], [4.097, 10.474, 4.96], [2.297, 5.022, 4.866], [9.913, 4.522, 9.968], [2.382, 2.234, 3.241], [10.238, 2.259, 8.374], [5.231, 3.163, 2.321], [1.883, 10.061, 3.704], [5.328, 5.819, 1.404], [4.827, 0.601, 7.506], [0.942, 7.968, 2.73], [2.951, 8.181, 9.747], [1.27, 10.269, 5.986], [9.714, 9.615, 3.603], [7.619, 3.241, 9.13], [3.866, 10.579, 2.292], [2.135, 1.963, 6.814], [5.847, 6.459, 6.789], [0.763, 6.36, 9.385], [0.023, 8.409, 10.43], [0.063, 4.784, 7.094], [9.616, 0.879, 6.177], [3.751, 8.222, 7.173], [7.458, 7.987, 3.544], [4.96, 5.167, 4.77], [7.8, 6.067, 5.197], [10.152, 9.715, 8.138], [4.045, 2.456, 5.088], [6.281, 9.828, 1.594], [0.563, 2.852, 5.121], [5.574, 8.357, 9.852], [7.676, 5.856, 10.342], [2.094, 3.681, 8.811], [5.515, 0.322, 10.065], [7.164, 1.29, 6.872], [4.926, 8.033, 4.607], [2.399, 7.629, 4.587], [10.264, 6.362, 4.344], [8.993, 8.392, 5.98], [0.274, 5.66, 1.471], [8.912, 3.909, 3.824], [8.439, 5.972, 7.888], [3.429, 1.701, 0.468], [6.852, 8.715, 7.46], [7.023, 10.026, 5.178], [3.299, 5.253, 7.19], [7.777, 0.286, 9.082], [0.996, 0.032, 1.057], [5.205, 3.066, 10.012], [0.72, 7.591, 6.764], [2.659, 4.846, 2.249], [9.064, 7.4, 1.728]]}}, "structure_relaxed_by_dft": {"cubic_cell_side_angstrom": 10.576, "positions_angstrom": {"Hf": [[5.194, 1.174, 1.355], [0.52, 8.794, 4.818], [6.75, 7.925, 5.459], [1.42, 6.103, 3.187], [3.763, 6.676, 5.824], [1.779, 3.947, 6.661], [7.657, 10.029, 3.155], [6.2, 1.735, 8.603], [0.753, 0.671, 7.664], [4.112, 9.527, 8.547], [4.25, 7.024, 0.327], [2.467, 1.1, 4.964], [1.357, 4.632, 0.049], [4.013, 4.254, 8.837], [10.379, 9.168, 1.644], [6.801, 6.955, 8.679], [1.159, 8.231, 8.752], [8.472, 6.164, 3.193], [8.348, 10.107, 7.119], [3.819, 3.899, 3.576], [5.655, 1.135, 5.446], [9.675, 6.432, 6.342], [6.45, 4.56, 6.052], [6.372, 4.474, 0.432], [9.563, 6.571, 10.541]], "Nb": [[7.349, 2.844, 2.928], [1.975, 1.48, 1.509], [9.352, 2.518, 5.164], [7.212, 9.67, 10.453], [3.542, 9.085, 3.457], [9.21, 3.798, 8.409]], "O": [[6.177, 1.012, 3.314], [7.176, 2.197, 1.154], [0.931, 2.828, 0.861], [8.422, 3.658, 6.449], [8.593, 10.116, 1.166], [5.381, 5.686, 9.358], [3.162, 5.422, 10.316], [8.611, 1.439, 3.639], [7.485, 4.689, 2.163], [8.147, 8.191, 9.746], [5.464, 3.455, 7.422], [3.618, 7.85, 2.06], [6.57, 2.995, 4.746], [2.182, 10.2, 8.601], [4.089, 10.45, 4.911], [2.293, 5.026, 4.854], [9.896, 4.509, 9.978], [2.384, 2.245, 3.242], [10.199, 2.268, 8.319], [5.216, 3.153, 2.306], [1.838, 10.086, 3.685], [5.324, 5.786, 1.412], [4.834, 0.59, 7.469], [0.946, 7.98, 2.734], [2.957, 8.159, 9.742], [1.294, 10.24, 5.992], [9.668, 9.6, 3.58], [7.593, 3.26, 9.103], [3.797, 10.567, 2.252], [2.149, 1.958, 6.822], [5.827, 6.444, 6.77], [0.775, 6.334, 9.38], [0.019, 8.384, 10.4], [0.064, 4.781, 7.086], [9.622, 0.848, 6.142], [3.754, 8.195, 7.174], [7.438, 7.961, 3.529], [4.943, 5.154, 4.757], [7.784, 6.044, 5.18], [10.13, 9.688, 8.119], [4.04, 2.462, 5.083], [6.241, 9.803, 1.583], [0.568, 2.838, 5.134], [5.575, 8.321, 9.83], [7.661, 5.842, 10.31], [2.07, 3.676, 8.809], [5.494, 0.308, 10.025], [7.169, 1.303, 6.827], [4.898, 8.008, 4.59], [2.379, 7.648, 4.595], [10.247, 6.359, 4.333], [8.988, 8.378, 5.947], [0.249, 5.655, 1.501], [8.929, 3.876, 3.79], [8.42, 5.945, 7.866], [3.408, 1.711, 0.436], [6.851, 8.681, 7.433], [6.998, 9.996, 5.161], [3.311, 5.222, 7.178], [7.758, 0.293, 9.047], [0.987, 0.023, 0.994], [5.2, 3.031, 10.001], [0.723, 7.561, 6.753], [2.631, 4.835, 2.221], [9.036, 7.401, 1.724]]}}, "run_times": ["melt and quench on the learned potential PET-MAD-S 1.6 (with VASP's single points, to correct its pressure), 6 runs (96 to 103 atoms): 5,069 to 9,821 s each on 4 vCPUs (AMD EPYC).", "r²SCAN+rVV10 relaxation in VASP, 6 runs (96 to 103 atoms): 296 to 638 s each on 16 vCPUs (AMD EPYC, Intel Xeon).", "r²SCAN response to a field in VASP, 4 runs (96 to 103 atoms): 1,097 to 3,653 s each on 16 vCPUs (AMD EPYC, Intel Xeon).", "r²SCAN+rVV10 force constants in VASP, 4 runs (96 to 103 atoms): 542 to 704 s each on 16 vCPUs (AMD EPYC, Intel Xeon).", "r²SCAN+rVV10 elastic constants in VASP, 6 runs (96 to 103 atoms): 696 to 3,029 s each on 16 vCPUs (AMD EPYC, Intel Xeon).", "HSE06 levels in VASP, 4 runs (96 to 103 atoms): 191 to 381 s each on 16 vCPUs (AMD EPYC, Intel Xeon).", "r²SCAN optical spectrum in VASP, 4 runs (96 to 103 atoms): 609 to 1,246 s each on 16 vCPUs (AMD EPYC, Intel Xeon)."]}